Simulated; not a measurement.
{"formula": "Cs2RbIrO6", "space_group": "Fm-3m", "property": "refractive index and optical absorption", "method": {"name": "r²SCAN by independent particles, moved to HSE06's gap, without excitons, local fields, phonons or spin–orbit coupling", "program": "dft", "known_error": "In our tests on 54 crystals with direct gaps over 1.2 eV, it missed the refractive index measured below the gap by 3% on average, while Abbe numbers were about a quarter too high, and absorption near the edge was often only half the measured."}, "notes": ["The onsets share the error of HSE06's gap. We have no test on such crystals, and in our tests on nine compounds of Pd, Pt or Ir without moments, none an oxide, fluoride or chloride, HSE06 missed the measured gap by 0.3 eV on average, either way."], "caution": "Some of these results are doubtful; see the notes after them.", "values": {"refractive_index_at_long_wavelengths": 2.4, "electronic_permittivity": 5.76, "refractive_index_at_589_nm": 2.71, "abbe_number": null, "onset_of_direct_absorption_at_1_per_μm_eV": 1.81, "onset_above_band_gap_eV": 0.25, "onset_of_direct_absorption_at_10_per_μm_eV": 2.06, "direct_absorption_at_589_nm_per_μm": 14, "efficiency_of_an_ideal_solar_cell_0.5_μm_thick_by_direct_absorption_percent": 23.0}, "structure": {"cell": {"a": 9.173}, "sites": [["Cs", "8c", 0.25, 0.25, 0.25], ["Rb", "4a", 0, 0, 0], ["Ir", "4b", 0.5, 0.5, 0.5], ["O", "24e", 0.2997, 0, 0]], "relaxed_in": "r²SCAN", "starting_structure": "a calculated one from the Open Quantum Materials Database"}, "ground_state": {"method": "r²SCAN", "program": "dft", "energy_above_hull_meV_per_atom": 66, "magnetic_order": "none"}, "notes_on_the_results": {"notes": ["Every transition is moved up by 0.80 eV, which makes the least direct gap 1.57 eV, as in HSE06. That is also its band gap, to within 0.02 eV.", "The transition across r²SCAN's least direct gap, at X, is forbidden or nearly so: its Kane energy 2|p|²/m is under 0.01 eV. No transition at that point up to 3.0 eV higher has a mean Kane energy of 1 eV.", "Up to 9 eV, the mean ε₂, smoothed by 0.1 eV, has peaks of 2.0 at 2.1 eV, 22 at 2.9 eV, 4.8 at 4.3 eV and 5.2 at 7.8 eV.", "Light of 589 nm lies above the direct gap, so the index there is the real part of a complex one, which we haven't tested and which can change fast with the wavelength. The index rises by 0.9803 from 656 to 486 nm, for an Abbe number of 1.7, which doesn't count, since the crystal absorbs at or near those wavelengths.", "Sunlight (AM1.5G) offers 27.0 mA/cm² above the band gap of 1.56 eV, of which a film 500 nm thick on a mirror, with no reflection at its front, absorbs 20.0. With only the radiative loss of a perfect absorber with that gap, a film's efficiency would be 23.0%. That is as uncertain as the absorption near the edge.", "The shift exceeds the gap that it corrects, so the strength of the absorption near the edge is uncertain. If p, d or f levels of Ir form a band edge, spin–orbit coupling mixes them, which can brighten a weak or forbidden transition, though not one that parity forbids.", "Spin–orbit coupling, which is left out, narrows the least direct gap by 0.06 eV, and may move the onsets by as much.", "The remaining notes are on the crystal's structure and ground state.", "In our tests on compounds of Rh, Ir, Pd, Pt or Au with oxygen or a halogen, so narrow a gap in r²SCAN was typically 45 to 65% narrower than HSE06's, which may itself be too wide."]}, "run_times": {"this_property": ["HSE06 single point with band energies (10 atoms, 5×5×5 k-mesh, bands at 3 k-points): 27 s on 16 vCPUs (Intel Xeon).", "r²SCAN single point with independent-particle optics (10 atoms, 6×6×6 k-mesh, 83 bands, k·p interpolation between the k-points): 22 s on 4 vCPUs (Intel Xeon).", "r²SCAN single point with independent-particle optics (10 atoms, 6×6×6 k-mesh, 1 k-point for the optics, 20 empty bands): 13 s on 4 vCPUs (Intel Xeon).", "Together these used 9.5 vCPU-minutes."]}}